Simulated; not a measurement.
{"formula": "Ca10V6O25", "space_group": "P-6", "property": "refractive index and optical absorption", "method": {"name": "r²SCAN by independent particles, moved to HSE06's gap, without excitons, local fields, phonons or spin–orbit coupling", "program": "dft", "known_error": "In our tests on 54 crystals with direct gaps over 1.2 eV, it missed the refractive index measured below the gap by 3% on average, while Abbe numbers were about a quarter too high, and absorption near the edge was often only half the measured."}, "notes": ["The onsets share the error of HSE06's gap. In our tests on 25 oxides of early transition metals to which it gave 2 to 4 eV, HSE06 missed the measured gap, mostly an edge of absorption, by 0.4 eV on average, and was usually too wide.", "Coordinates of k are in the reciprocal axes of the conventional cell.", "The remaining notes are on the crystal's structure and ground state.", "In our tests on thirteen oxides of pentavalent V, the gap in r²SCAN was from 13% narrower than the measured one to 30% wider, and more often wider."], "caution": "The crystal's structure or ground state is in some doubt; see the notes after the results.", "values": {"refractive_index_at_long_wavelengths": 1.9, "electronic_permittivity": 3.62, "refractive_index_at_589_nm": 1.95, "refractive_index_at_589_nm_by_polarisation": {"across c": 1.95, "along c": 1.94}, "birefringence_at_long_wavelengths": 0.015, "birefringence_at_589_nm": 0.015, "abbe_number": 28, "onset_of_direct_absorption_at_1_per_μm_eV": 3.81, "onset_above_band_gap_eV": 0.03, "onset_of_direct_absorption_at_10_per_μm_eV": 5.53, "direct_absorption_at_589_nm_per_μm": 0, "efficiency_of_an_ideal_solar_cell_0.5_μm_thick_by_direct_absorption_percent": 0.2}, "structure": {"cell": {"a": 9.944, "c": 6.86}, "sites": [["Ca", "2g", 0, 0, 0.2448], ["Ca", "2h", "1/3", "2/3", 0.2512], ["Ca", "3j", 0.4591, 0.1013, 0], ["Ca", "3k", 0.3834, 0.3233, 0.5], ["V", "3j", 0.0862, 0.72, 0], ["V", "3k", 0.0264, 0.3044, 0.5], ["O", "1e", "2/3", "1/3", 0], ["O", "3j", 0.0241, 0.8504, 0], ["O", "3j", 0.19, 0.4749, 0], ["O", "3k", 0.076, 0.8802, 0.5], ["O", "3k", 0.1582, 0.4981, 0.5], ["O", "6l", 0.0215, 0.6002, 0.1979], ["O", "6l", 0.3436, 0.097, 0.3069]], "relaxed_in": "r²SCAN", "starting_structure": "a calculated one from the Materials Project"}, "ground_state": {"method": "r²SCAN", "program": "dft", "energy_above_hull_meV_per_atom": 0, "magnetic_order": "none"}, "notes_on_the_results": {"notes": ["Every transition is moved up by 1.08 eV, which makes the least direct gap 3.81 eV, as in HSE06. The band gap in HSE06 is 3.78 eV, and without phonons nothing is absorbed between the two.", "The transition across r²SCAN's least direct gap, at a point near k = (0.01, 0, 0.17), is weak: its Kane energy 2|p|²/m is 0.04 eV, as a mean over polarisations (0.00 across c and 0.13 along c). The first transition at that point whose mean Kane energy is 1 eV or more lies 2.02 eV higher.", "The polarisations' onsets lie close together: their spread, from where one reaches 1 per μm to where all do, is 0.08 eV.", "Up to 11 eV, the mean ε₂, smoothed by 0.1 eV, has peaks of 0.34 at 3.9 eV, 5.1 at 5.9 eV, 5.0 at 7.6 eV and 5.6 at 8.9 eV.", "The remaining notes are on the crystal's structure and ground state.", "The crystal's relaxation began in space group P3 with 41 atoms in the primitive cell, and ended within 0.03 Å of the higher symmetry of space group P-6.", "Learned potentials relaxed some other structures of this formula and put them higher, and DFT didn't calculate them, so one may still be lower."]}, "run_times": {"this_property": ["HSE06 single point with band energies (41 atoms, 18 k-points, bands at 3 k-points): 95 s on 16 vCPUs (AMD EPYC).", "r²SCAN single point with independent-particle optics, 2 runs (41 atoms, 36 k-points): 54 s (1 k-point for the optics, 145 empty bands) and 20 min (205 empty bands, k·p interpolation between the k-points) on 16 vCPUs (AMD EPYC).", "Together these used 5.9 vCPU-hours."]}}